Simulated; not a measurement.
{"formula": "SnGe2O6", "space_group": "C2/c", "property": "Seebeck coefficient against doping and temperature", "of": {"carriers": "holes"}, "method": {"name": "Boltzmann equation at a constant relaxation time, on r²SCAN's bands with spin–orbit coupling", "program": "The DFT code and BoltzTraP2 26.3.1", "known_error": "In our only tests with gaps over 1 eV in r²SCAN, on three oxides and TiCoSb, whose gaps reach 2.2 eV, it fell short of all 14 measured coefficients, typically by a third."}, "notes": ["BoltzTraP2 interpolated the bands from 179 k-points that symmetry leaves distinct, and misses further points near the edges by about 1 meV.", "Each mass is that of one parabolic band with as many holes and the same conductivity or Seebeck coefficient.", "The values without an axis are for grains of all orientations side by side. In so low a symmetry the axes are the conductivity's principal ones, which are found anew at each doping and temperature.", "While one sign of carrier conducts, the coefficient depends on how the relaxation time changes with energy, and not on its length. The second set of values has scattering in proportion to the density of states, which in doped crystals missed measurements by more, nearly always falling short, and sometimes had the wrong sign.", "Doping only moves the Fermi level in the static crystal's bands, which is crude at 10²¹ per cm³. Phonon drag and polarons are left out, and whether the crystal can be so doped or so heated isn't calculated.", "The remaining notes are on the crystal's structure and ground state.", "The gap in r²SCAN is typically 20 to 30% too narrow, by our tests."], "caution": "Some of these results are doubtful; see the notes after them.", "structure": {"cell": {"a": 9.994, "b": 9.06, "c": 5.605, "beta": 109.53}, "sites": [["Sn", "4e", 0, 0.1014, 0.25], ["Ge", "8f", 0.1979, 0.4127, 0.2429], ["O", "8f", 0.1125, 0.07, 0.6367], ["O", "8f", 0.1306, 0.4908, 0.4617], ["O", "8f", 0.1507, 0.2291, 0.2036]], "relaxed_in": "r²SCAN", "starting_structure": "a calculated one from the Materials Project"}, "values": {"net_doping_per_cm3": [1e+18, 1e+19, 1e+20, 1e+21], "seebeck_coefficient_microvolt_per_K": {"300 K": [675, 477, 282, 114], "600 K": [772, 574, 377, 188], "900 K": [829, 631, 433, 240]}, "seebeck_coefficient_with_scattering_by_density_of_states_microvolt_per_K": {"300 K": [607, 409, 216, 50], "600 K": [703, 505, 308, 120], "900 K": [765, 566, 368, 176]}, "seebeck_coefficient_by_axis_microvolt_per_K": {"best conducting": {"300 K": [669, 471, 277, 111], "600 K": [763, 565, 367, 178], "900 K": [812, 614, 416, 221]}, "second": {"300 K": [685, 487, 292, 118], "600 K": [788, 590, 393, 206], "900 K": [854, 656, 458, 266]}, "third": {"300 K": [684, 486, 291, 123], "600 K": [784, 586, 388, 201], "900 K": [848, 650, 452, 261]}}, "conductivity_over_relaxation_time_1e18_per_ohm_m_s": {"300 K": [0.0076, 0.076, 0.74, 6.0], "600 K": [0.0047, 0.047, 0.47, 4.0], "900 K": [0.0032, 0.031, 0.31, 2.9]}, "conductivity_over_relaxation_time_by_axis_1e18_per_ohm_m_s": {"best conducting": {"300 K": [0.015, 0.15, 1.4, 11], "600 K": [0.0087, 0.087, 0.86, 7.3], "900 K": [0.0055, 0.055, 0.54, 4.9]}, "second": {"300 K": [0.0053, 0.053, 0.53, 4.6], "600 K": [0.0037, 0.037, 0.36, 3.2], "900 K": [0.0027, 0.027, 0.27, 2.5]}, "third": {"300 K": [0.0027, 0.027, 0.26, 2.2], "600 K": [0.0018, 0.018, 0.18, 1.6], "900 K": [0.0013, 0.013, 0.13, 1.2]}}, "fermi_level_below_the_valence_band_top_eV": {"300 K": [-0.14, -0.08, -0.02, 0.07], "600 K": [-0.35, -0.23, -0.11, 0.02], "900 K": [-0.59, -0.41, -0.23, -0.05]}, "conductivity_mass_in_electron_masses": {"300 K": [3.7, 3.7, 3.8, 4.7], "600 K": [6.0, 6.0, 6.1, 7.0], "900 K": [8.9, 9.0, 9.0, 9.9]}, "seebeck_mass_in_electron_masses": {"300 K": [4.1, 4.1, 4.1, 4.2], "600 K": [4.3, 4.3, 4.3, 4.3], "900 K": [4.5, 4.5, 4.5, 4.5]}, "highest_power_factor_over_relaxation_time_1e10_W_per_m_K2_s": {"300 K": 8.5, "600 K": 14, "900 K": 16}, "doping_at_that_power_factor_per_cm3": {"300 K": 5e+20, "600 K": 1e+21, "900 K": 1e+21}, "seebeck_coefficient_at_that_power_factor_microvolt_per_K": {"300 K": 156, "600 K": 188, "900 K": 240}, "gap_of_these_bands_eV": 3.06}, "ground_state": {"method": "r²SCAN", "program": "dft", "energy_above_hull_meV_per_atom": 78, "magnetic_order": "none"}, "notes_on_the_results": {"notes": ["The bands have a gap of 3.06 eV, against a gap of 3.06 eV without spin–orbit coupling.", "Within 0.3 eV of their top, the valence bands have maxima at the zone-boundary point k = (1, 0, 0) (one valley), at the zone-boundary point k = (1, 0, 0) (one valley, 0.10 eV lower), at the zone-boundary point k = (0.5, 0.5, 0) (one valley, 0.16 eV lower) and at a point near k = (0, 0.67, 0) (2 valleys, 0.22 eV lower). Here k is in the reciprocal axes of the conventional cell. Valleys with a barrier of under 15 meV between them count as one.", "The highest power factor is sought among the dopings of 10¹⁷ to 10²¹ per cm³ that give the coefficient the carriers' own sign, and leave the Fermi level within 0.5 eV of the gap. At 600 and 900 K it is still rising at one of those limits."]}, "run_times": {"this_property": ["r²SCAN+SOC single point with band energies, 2 runs (18 atoms, 36 k-points): 17 s (bands at 51 k-points) and 39 s (bands at 122 k-points) on 16 vCPUs (AMD EPYC).", "r²SCAN+SOC single point with band energies (18 atoms, 36 k-points, bands at 46 k-points): 3 s on one H100 GPU.", "BoltzTraP2, band interpolation and Boltzmann transport (18 atoms, 14 bands, 179 irreducible k-points): 8 s on 4 vCPUs (AMD EPYC).", "BoltzTraP2, band interpolation and search for valleys (18 atoms, 14 bands, 179 irreducible k-points): 4 s on 4 vCPUs (AMD EPYC).", "Together these used 16 vCPU-minutes and 3 s of an H100."]}}